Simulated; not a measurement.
{"formula": "C12H11N5O6S", "space_group": "P-1", "property": "spin–orbit splittings at the band edges", "method": {"name": "r²SCAN with spin–orbit coupling", "program": "dft", "known_error": "In our tests on 11 semiconductors with no atom heavier than tellurium, r²SCAN's split-off energies were typically 5% under the measured ones (in Carrier and Wei, arXiv:cond-mat/0403409), while its gaps are usually too narrow, and its spin splittings have had only one test against measurement (Sakano et al., arXiv:1205.3005)."}, "notes": ["The bands, and so the gap, were made self-consistent with spin–orbit coupling, with no atom moved.", "The crystal has an inversion, which with time reversal keeps every level twofold, so no band's spins are split.", "Coordinates of k are in the reciprocal axes of the conventional cell.", "The remaining notes are on the crystal's structure and ground state.", "In a crystal of molecules, the gap in r²SCAN+rVV10 was typically 35 to 45% narrower than by G₀W₀ in our tests."], "values": {"r²SCAN_gap_without_the_coupling_eV": 2.29, "r²SCAN_gap_with_the_coupling_eV": 2.29, "valence_top_at": "zone-boundary point k = (0, 0.5, 0)", "conduction_bottom_at": "near k = (0.51, 0.48, 0.19)", "valence_spin_splitting_meV": 0, "valence_spin_splitting_coefficient_α_eV_Å": 0, "conduction_spin_splitting_meV": 0, "conduction_spin_splitting_coefficient_α_eV_Å": 0}, "structure": {"cell": {"a": 5.336, "b": 11.292, "c": 11.731, "alpha": 79.46, "beta": 79.95, "gamma": 77.11}, "sites": [["C", "2i", -0.0076, 0.4403, 0.1624], ["C", "2i", 0.0508, 0.6364, 0.4266], ["C", "2i", 0.0626, 0.1807, 0.4333], ["C", "2i", 0.1348, 0.7171, 0.5909], ["C", "2i", 0.1446, 0.2619, 0.5957], ["C", "2i", 0.1886, 0.6268, 0.5191], ["C", "2i", 0.1991, 0.1697, 0.5264], ["C", "2i", 0.2877, -0.0066, 0.864], ["C", "2i", 0.3179, 0.1733, 0.9342], ["C", "2i", 0.3208, 0.3457, 0.0078], ["C", "2i", 0.3503, 0.7139, 0.1331], ["C", "2i", 0.4537, 0.8133, 0.1418], ["H", "2i", 0.0561, 0.7235, 0.8735], ["H", "2i", 0.0956, 0.5642, 0.3728], ["H", "2i", 0.1655, 0.9257, 0.8915], ["H", "2i", 0.2565, 0.2554, 0.6662], ["H", "2i", 0.1718, 0.6961, 0.187], ["H", "2i", 0.2675, 0.0361, 0.7739], ["H", "2i", 0.3087, 0.5046, 0.0723], ["H", "2i", 0.3376, 0.5471, 0.5387], ["H", "2i", 0.3518, 0.0901, 0.5412], ["H", "2i", 0.3595, 0.8768, 0.2022], ["H", "2i", 0.4902, 0.9515, 0.8706], ["O", "2i", 0.0728, 0.475, 0.7807], ["O", "2i", 0.1051, 0.1053, 0.2594], ["O", "2i", 0.1914, 0.0827, 0.9423], ["O", "2i", 0.2557, 0.9819, 0.4062], ["O", "2i", 0.41, 0.8008, 0.7164], ["O", "2i", 0.4645, 0.4146, 0.3191], ["N", "2i", 0.1454, 0.6532, 0.8257], ["N", "2i", 0.1449, 0.0826, 0.3613], ["N", "2i", 0.2059, 0.2526, 0.0084], ["N", "2i", 0.2113, 0.4322, 0.0803], ["N", "2i", 0.4584, 0.6339, 0.0594], ["S", "2i", 0.3364, 0.6897, 0.7037]], "relaxed_in": "r²SCAN+rVV10", "starting_structure": "a measured one from the Crystallography Open Database"}, "ground_state": {"method": "r²SCAN+rVV10", "program": "dft", "energy_above_hull_meV_per_atom": 326, "magnetic_order": "none"}, "notes_on_the_results": {"notes": ["Without the coupling, neither edge is a threefold level that lies clear of the other bands, so no split-off energy is given.", "The remaining notes are on the crystal's structure and ground state.", "Its volume ends 7% smaller than in the measured structure from which it began. The calculation leaves out thermal and zero-point expansion."]}, "run_times": {"this_property": ["r²SCAN single point, 2 runs (70 atoms): 16 s (16 k-points) and 55 s (72 k-points) on 16 vCPUs (Intel Xeon).", "r²SCAN single point with band energies, 3 runs (70 atoms, 16 k-points): from 23 s (bands at 81 k-points) to 76 s (bands at 91 k-points) on 16 vCPUs, summing to 2.1 min.", "r²SCAN+SOC single point with band energies (70 atoms, 16 k-points, with a search for the band edges over many further k-points): 47 s on 16 vCPUs (Intel Xeon).", "Together these used 66 vCPU-minutes."]}}